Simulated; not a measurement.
{"formula": "Co2RhTe6", "space_group": "C2/m", "property": "optical response and colour of a metal", "method": {"name": "r²SCAN", "program": "dft", "known_error": "In our tests on 21 metals, its reflectance near 633 nm missed the measured one by 4 percentage points in the median, but by 19 to 28 in copper, TiN and AuAl₂, and in an earlier test by 38 in VN."}, "notes": ["The spectrum is that of independent particles, without local fields or spin–orbit coupling. The free electrons' damping isn't calculated, but taken as 0.1 eV. The transitions between bands are smeared by 0.1 eV, and their lifetimes, which would smooth peaks and dips, are left out.", "A reflectance is a flat surface's at normal incidence, and the colour is that of its mirror reflection in daylight. They and ε are means over polarisations. The film is free-standing and has that mean ε, and the sunlight is AM1.5G. The sphere is far smaller than the wavelength, and a value for a range is a mean over photon energy. The dip is the lowest clear local minimum from 390 to 750 nm, and its place is only rough.", "The lowest plasmon is taken as the first energy at which ε₁ rises through zero with an ε₂ under 2, or under 5 if that zero is sharp. The strongest peak of energy loss can lie far higher. Over 8 eV ε₁ often grazes zero, so the plasmon can be many eV wide, and another zero could have counted. Its energy hasn't been tested against measurement."], "structure": {"cell": {"a": 19.51, "b": 3.896, "c": 5.399, "beta": 90.24}, "sites": [["Co", "4i", 0.3402, 0, 0.4898], ["Rh", "2a", 0, 0, 0], ["Te", "4i", 0.1224, 0, 0.7812], ["Te", "4i", 0.2163, 0, 0.2742], ["Te", "4i", 0.453, 0, 0.7118]], "relaxed_in": "r²SCAN", "starting_structure": "a guess, made by putting other elements into another crystal's structure, and relaxing or resizing it with learned potentials"}, "values": {"unscreened_plasma_energy_of_free_electrons_eV": 2.26, "least_unscreened_plasma_energy_over_polarisations_eV": 1.03, "polarisation_of_plasmon_and_onset": "in the direction in which the crystal conducts best", "lowest_plasmon_eV": 18.73, "interband_onset_eV": null, "reflectance_percent": {"450 nm": 50, "550 nm": 55, "633 nm": 55, "650 nm": 55}, "permittivity_at_633_nm": {"ε1": 8.6, "ε2": 26}, "dip_in_reflectance": {"wavelength_nm": 440, "reflectance_percent": 50}, "interband_ε2": {"0.5 eV": 22, "0.75 eV": 23, "1 eV": 23, "1.25 eV": 20, "1.5 eV": 25, "2 eV": 26, "3 eV": 19, "5 eV": 5.5}, "colour_CIELAB": {"L*": 79, "a*": -1, "b*": 3, "C*": 4}, "sunlight_absorbed_by_an_opaque_piece_percent": 47, "daylight_through_a_10_nm_film_percent": 19, "width_of_hyperbolic_range_eV": 0.01, "absorption_of_a_small_sphere_in_water_um2_per_um3": {"400 to 700 nm": 11, "700 to 1350 nm": 3.3}, "mean_interband_ε2_from_800_to_2500_nm": 23}, "ground_state": {"method": "r²SCAN", "program": "dft", "energy_above_hull_meV_per_atom": 14, "magnetic_order": "none"}, "notes_on_the_results": {"notes": ["The free electrons' plasma energy is 2.26 eV (2.9 at 44° from c, 2.4 along b and 1.0 at 44° from a). The plasmon is given for light polarised in the direction in which the crystal conducts best. That polarisation's ε₁ first rises through zero at 0.45 eV, but with an ε₂ of 53 that is too damped to count as a plasmon. The lowest zero that is sharp, or has little loss, is the plasmon at 18.73 eV.", "Up to 8 eV, the mean ε₂ of the transitions between bands has local peaks of 26 at 0.9 eV and 27 at 1.8 eV. For light polarised in the direction in which the crystal conducts best, the ε₂ of the transitions between bands is already over 1 at 0.3 eV, the lowest energy that is looked at, so no onset is given. A clear window, in which it stays under 1 just above the plasmon, is looked for only where the plasmon lies under 5 eV.", "At 633 nm, by axis, ε is −0.93 + 30i at 42° from a, 12 + 25i along b and 15 + 23i at 41° from c. Depending on the polarisation, the reflectance runs from 51 to 60%, a contrast of 9 points.", "The absorption of a small sphere of it in water has no strong, clear peak between 0.5 and 5 eV, but rises to 88 μm² per μm³ by 5 eV. The sphere's plasmon needs ε₁ near −3.5 and a small ε₂.", "From 5.25 eV to 8 eV, the highest that is looked at, ε₁ is negative for one polarisation and positive for another, and that is the widest of several such stretches. But to count as hyperbolic it has to be larger in size than ε₂ in both, and no such range is 0.05 eV wide. Within that stretch it comes nearest at 6.00 eV, where ε is −1.9 + 4.1i at 15° from c and 1.2 + 5.5i along b."]}, "run_times": {"this_property": ["r²SCAN single point with independent-particle optics (9 atoms, 336 k-points, 168-point k-mesh for the optics, 148 bands, k·p interpolation between the k-points): 43 s on 16 vCPUs (AMD EPYC)."]}}